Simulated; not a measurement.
{"formula": "SrMoO4", "space_group": "I4_1/a", "property": "the gap in a hybrid made for molecules, with unscreened exchange at long range", "method": {"name": "a long-range corrected hybrid, starting from the crystal as relaxed in r²SCAN", "program": "dft", "settings": {"hybrid": "CAM-B3LYP"}, "run_in": "CAM-B3LYP", "as_run": ["The DFT code calculated the crystal as relaxed in r²SCAN, with no atom moved, in CAM-B3LYP, which has 19% exact exchange at short range and 65% at long range, with parameters fitted to molecules."], "in_general": "CAM-B3LYP (Yanai et al., 2004) and LC-ωPBE (Vydrov and Scuseria, 2006) lack a crystal's screening. Spin–orbit coupling and zero-point motion are left out. Allowing for those, in our tests CAM-B3LYP's gaps were 1 to 3 eV too wide in semiconductors and main-group oxides, and LC-ωPBE's 4 to 5, reaching 5 and 7 with partly filled d shells. CAM-B3LYP was within about 1 eV in alkali halides and alkaline-earth fluorides. The DFT code gives the levels and the moments. Our own scripts find the band edges, taking levels between the k-mesh's points from a like hybrid of shorter range."}, "notes": ["The DFT code calculated the crystal as relaxed in r²SCAN, with no atom moved, in CAM-B3LYP, which has 19% exact exchange at short range and 65% at long range, with parameters fitted to molecules."], "values": {"band_gap_by_CAM-B3LYP_in_eV": 8.46}, "structure": {"origin_choice": 2, "cell": {"a": 5.411, "c": 11.987}, "sites": [["Sr", "4a", 0, 0.25, 0.125], ["Mo", "4b", 0, 0.25, 0.625], ["O", "16f", 0.138, 0.0137, 0.7065]], "relaxed_in": "r²SCAN", "starting_structure": "a measured one from the Crystallography Open Database"}, "notes_on_the_results": {"notes": ["Band gap (CAM-B3LYP): 8.46 eV, direct, at Γ. r²SCAN's own gap is 4.16 eV, and direct."]}, "run_times": {"this_calculation": ["CAM-B3LYP single point (12 atoms, 32 k-points): 17 s on 16 vCPUs (AMD EPYC).", "The DFT code, double-range-separated hybrid single point with band energies (12 atoms, 32 k-points, bands at 3 k-points): 36 s on 16 vCPUs (Intel Xeon).", "Together these used 14 vCPU-minutes."]}}